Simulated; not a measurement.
{"formula": "Bi3Se4", "space_group": "R-3m", "property": "dilute substitutional solute", "of": {"solute": "Mn"}, "method": {"name": "r²SCAN+rVV10 supercell, relaxed in a fixed cell and corrected for its strain", "program": "dft", "known_error": "In pure non-magnetic metals, plain r²SCAN missed 22 measured heats of solution by 0.13 eV on average and up to 0.5, 32 changes of volume by 0.6 Å³ and up to 3.8, with transition metals' the worst, and 18 bindings with a vacancy by 0.07 eV and up to 0.2, and all three heats at saturation were 0.3 to 0.7 eV too high; no compound was checked."}, "notes": ["One atom of Mn took the place of one of Bi or Se in a supercell of 49 atoms that repeats every 11.4 Å, and the atoms were relaxed in the fixed cell. Each of four unlike sites was calculated.", "An element's sites are numbered in the order in which the structure lists them.", "The values leave out spin–orbit coupling."], "structure": {"cell": {"a": 4.325, "c": 37.706}, "sites": [["Bi", "3a", 0, 0, 0], ["Bi", "6c", 0, 0, 0.4281], ["Se", "6c", 0, 0, 0.1313], ["Se", "6c", 0, 0, 0.2905]], "relaxed_in": "r²SCAN+rVV10", "starting_structure": "a calculated one from the Materials Project"}, "values": {"replaces": "Bi", "site": ["Bi", "3a", 0, 0, 0], "heat_of_solution_from_its_element_eV": -1.24, "chemical_potential_of_the_replaced_atom_for_that_heat_from_its_element_eV": 0.0, "heat_of_solution_at_saturation_eV": -0.11, "change_of_volume_Å3_per_solute_atom": -16.6, "solute_moment_μB": 4.5}, "ground_state": {"method": "r²SCAN+rVV10", "program": "dft", "energy_above_hull_meV_per_atom": 76, "magnetic_order": "none"}, "notes_on_the_results": {"notes": ["Its heat of solution on Bi1 is −1.24 eV, counted from antiferromagnetic δ-Mn (space group Im-3m, lower in r²SCAN+rVV10 than its usual form), so dissolving it gives off heat. By these energies the host lies above a mixture of other phases, and so can't grow in equilibrium. The conditions that those would set stand in for its growth, with a chemical potential, counted from the element at 0 K, of 0.00 eV for Bi. The heat would be −0.97 eV on Bi2, −0.02 eV on Se2 and −0.01 eV on Se1. At saturation the heat on Bi1 is −0.11 eV, with chemical potentials, counted from the elements at 0 K, of −1.13 eV for Mn and 0.00 eV for Bi, in equilibrium with elemental Bi, solid Bi₂Se₃ from the Materials Project and solid MnSe from the Materials Project. With little or no cost even then, it may dissolve far beyond the dilute limit, or form a compound that isn't listed. The host lies 76 meV per atom above its competing phases of other formulas, and is taken as level with them for the chemical potentials, which is a convention: setting them by the host and some of those phases could move a heat by many times that much.", "With the Mn on Bi1, relaxing moves the nearest atoms: 6 Se by 0.19 Å inwards. The Mn stays on the site, and as nearest neighbours has 6 Se at 2.78 Å. By the cell's stress and the host's bulk modulus, each atom of Mn would shrink the crystal by 16.6 Å³, or 57% of a mean atom's volume. For the fixed cell's strain, 0.02 eV has been taken off its energy there. The Mn has a moment of 4.46 μB. A real solute's may fluctuate or be screened, which this calculation can't show, and its size and heat depend on it. The cell has a net moment of 4.95 μB, along the solute's.", "On Bi2 the Mn would change the volume by −15.2 Å³, has a moment of 4.40 μB, and has 6 Se at 2.65 to 3.15 Å. On Se2 it would change the volume by −14.9 Å³, has a moment of 3.22 μB, and has 6 Bi at 2.70 to 2.76 Å. On Se1 it would change the volume by −19.6 Å³, ends 0.94 Å off the site, has a moment of 4.15 μB, and has 3 Se at 2.68 to 2.71 Å and 3 Bi at 3.00 to 3.03 Å.", "No site between the atoms was calculated. Each cell was relaxed again after the Mn had been pushed 0.3 Å off its place, so that no symmetry could hold it. That gained no more than 0.02 eV. A lower form may still have been missed. Zero-point motion and the entropy of vibrations are left out."]}, "run_times": {"this_property": ["Choice of a supercell: 3 s on 16 vCPUs (AMD EPYC).", "r²SCAN+rVV10 single point (7 atoms, 840 k-points): 48 s on 16 vCPUs (AMD EPYC).", "r²SCAN+rVV10 single point, 10 runs: from 34 s (7 atoms, 840 k-points) to 9.6 min (49 atoms, 120 k-points, spin-polarised) on 16 vCPUs (AMD EPYC), summing to 40 min.", "r²SCAN+rVV10 relaxation in a fixed cell, 16 runs (49 atoms, 18 k-points): from 49 s (5 steps) to 6.1 min (spin-polarised, 8 steps) on 16 vCPUs (AMD EPYC), summing to 47 min.", "Together these used 24 vCPU-hours.", "Its runs, timed or not, include those on the perfect crystal, but not any shared ones behind its elements' energies and its competing phases."]}}